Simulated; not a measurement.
{"formula": "InGaAsP", "space_group": "R3m", "property": "band gap", "method": {"name": "HSE06, without phonons or spin–orbit coupling, but for the values that name the coupling", "program": "dft"}, "notes": ["The change that spin–orbit coupling makes to the gap is from HSE06 made self-consistent with it.", "In our tests on 16 gaps under 4 eV, HSE06 with the coupling was 0.2 eV narrower than measured on average, and it can be 1 eV narrower in an ionic crystal."], "values": {"band_gap_eV": 0.71, "gap_type": "direct", "valence_top_at": "Γ", "conduction_bottom_at": "Γ", "least_direct_gap_eV": 0.71, "band_gap_with_spin_orbit_eV": 0.59, "least_direct_gap_with_spin_orbit_eV": 0.59}, "structure": {"cell": {"a": 4.065, "c": 20.116}, "sites": [["In", "3a", 0, 0, 0], ["Ga", "3a", 0, 0, 0.4948], ["As", "3a", 0, 0, 0.6158], ["P", "3a", 0, 0, 0.1266]], "relaxed_in": "r²SCAN+rVV10", "starting_structure": "a calculated one from the Alexandria database"}, "ground_state": {"method": "r²SCAN+rVV10", "program": "dft", "energy_above_hull_meV_per_atom": 88, "band_gap_eV": 0.35, "magnetic_order": "none"}, "notes_on_the_results": {"on_the_method": {"known_error": "In our tests on 27 semiconductors to which it gave under 1 eV, HSE06 missed the measured gap by 0.2 eV on average."}}, "run_times": {"this_property": ["HSE06 single point with band energies (4 atoms, 196 k-points, bands at 2 k-points): 16 s on 16 vCPUs (AMD EPYC).", "r²SCAN+SOC single point with band energies (4 atoms, 108 k-points, with a search for the band edges over many further k-points): 6 s on 16 vCPUs (AMD EPYC).", "HSE06+SOC single point (4 atoms, 196 k-points): 43 s on 16 vCPUs (AMD EPYC).", "HSE06+SOC single point with band energies (4 atoms, 196 k-points, bands at 3 k-points): 1.9 min on 16 vCPUs (AMD EPYC).", "r²SCAN single point, 2 runs (4 atoms): 4 s (108 k-points) and 9 s (500 k-points) on 4 vCPUs (AMD EPYC).", "r²SCAN single point with band energies, 4 runs (4 atoms, 256 k-points): from 7 s (bands at 19 k-points) to 12 s (bands at 150 k-points) on 4 vCPUs (AMD EPYC), summing to 36 s.", "Together these used 52 vCPU-minutes."]}}